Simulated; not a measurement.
{"formula": "EuCdGeSe4", "space_group": "Ama2", "property": "cell", "units": {"volume": "Å³ per atom", "a": "Å", "b": "Å", "c": "Å"}, "notes": ["A calculated cell leaves out zero-point and thermal expansion, unless its method names them.", "The starting structure is a measured one from the Crystallography Open Database, with 14 atoms in the primitive cell.", "Each ground state has the lowest of a few collinear magnetic orders, which needn't be the real crystal's.", "A method without structure_from relaxed the crystal itself. Its time sums all of its runs on this crystal, with any search of magnetic orders. A method with structure_from starts from that ground state, whose runs its time leaves out, and so does one with relaxed_again_from, which then relaxes the crystal by its own method. Runs on elements and free atoms, which many crystals share, are mostly left out too. Machines differ, so like runs' times can differ severalfold. K-points are counted before symmetry."], "notes_on_several_methods": [{"methods": ["LDA", "AM05", "PBEsol in VASP 6.6.1", "rVV10", "vdW-DF-cx", "vdW-DF2"], "note": "The ground state's runs didn't search the filling of the open d or f shell, so a state of lower energy, perhaps with a gap, may have been missed."}, {"methods": ["r²SCAN", "r²SCAN+D3", "r²SCAN+D4", "r²SCAN+rVV10"], "note": "r²SCAN can make the volume of a compound of divalent Eu 5% too small. It also binds trivalent Eu too weakly, by about 0.6 eV for each Eu atom beyond its usual error, in our test against measurement."}], "calculated": {"the local density approximation": [{"method": "LDA", "program": "our DFT code", "values": {"volume": 25.0, "a": 10.423, "b": 10.233, "c": 6.562}, "magnetic_order": "antiferromagnetic", "vCPU_hours": 2.2, "longest_run": "Our DFT code, LDA single point with band energies (14 atoms, 256 k-points, bands at 25 k-points, spin-polarised): 83 s on 16 vCPUs (Intel Xeon)"}], "GGAs": [{"method": "AM05", "program": "VASP 6.6.1", "values": {"volume": 26.42, "a": 10.629, "b": 10.486, "c": 6.637}, "magnetic_order": "antiferromagnetic"}, {"method": "BLYP", "program": "our DFT code", "values": {"volume": 30.43, "a": 11.153, "b": 11.074, "c": 6.899}, "magnetic_order": "antiferromagnetic", "vCPU_hours": 2.5, "longest_run": "Our DFT code, BLYP single point with band energies (14 atoms, 108 k-points, bands at 79 k-points, spin-polarised): 1.8 min on 16 vCPUs (Intel Xeon)"}, {"method": "PBE", "program": "VASP 6.6.1", "values": {"volume": 27.96, "a": 10.826, "b": 10.715, "c": 6.749}, "magnetic_order": "antiferromagnetic"}, {"method": "PBE", "program": "our DFT code", "values": {"volume": 28.01, "a": 10.842, "b": 10.729, "c": 6.743}, "magnetic_order": "antiferromagnetic", "vCPU_hours": 1.8, "longest_run": "Our DFT code, PBE single point (14 atoms, 128 k-points, spin-polarised, light settings): 58 s on 4 vCPUs (AMD EPYC)"}, {"method": "PBEsol", "program": "our DFT code", "notes": ["PBEsol puts Eu's filled 4f levels too high, which narrows the gap of a compound of divalent Eu or closes it, and its volume can be 10% too small."], "values": {"volume": 26.02, "a": 10.57, "b": 10.397, "c": 6.63}, "magnetic_order": "antiferromagnetic", "vCPU_hours": 2.7, "longest_run": "Our DFT code, PBEsol single point (14 atoms, 144 k-points, spin-polarised, light settings): 96 s on 4 vCPUs (Intel Xeon)"}, {"method": "PBEsol", "program": "VASP 6.6.1", "values": {"volume": 25.97, "a": 10.557, "b": 10.383, "c": 6.634}, "magnetic_order": "antiferromagnetic"}, {"method": "revPBE", "program": "our DFT code", "values": {"volume": 29.3, "a": 11.023, "b": 10.918, "c": 6.818}, "magnetic_order": "antiferromagnetic", "vCPU_hours": 3.3, "longest_run": "Our DFT code, revPBE single point (14 atoms, 128 k-points, spin-polarised, light settings): 1.9 min on 4 vCPUs (Intel Xeon)"}, {"method": "RPBE", "program": "our DFT code", "values": {"volume": 29.82, "a": 11.104, "b": 10.99, "c": 6.843}, "magnetic_order": "antiferromagnetic", "vCPU_hours": 2.4, "longest_run": "Our DFT code, RPBE single point with band energies (14 atoms, 108 k-points, bands at 101 k-points, spin-polarised): 65 s on 16 vCPUs (AMD EPYC)"}], "GGAs with dispersion forces": [{"method": "BEEF-vdW", "program": "VASP 6.6.1", "values": {"volume": 29.0, "a": 10.952, "b": 10.866, "c": 6.823}, "magnetic_order": "antiferromagnetic"}, {"method": "optB86b-vdW", "program": "VASP 6.6.1", "values": {"volume": 26.68, "a": 10.635, "b": 10.469, "c": 6.71}, "magnetic_order": "antiferromagnetic"}, {"method": "optB88-vdW", "program": "VASP 6.6.1", "values": {"volume": 27.35, "a": 10.715, "b": 10.581, "c": 6.754}, "magnetic_order": "antiferromagnetic"}, {"method": "PBE+D3", "program": "our DFT code", "values": {"volume": 26.31, "a": 10.583, "b": 10.416, "c": 6.682}, "magnetic_order": "antiferromagnetic", "vCPU_hours": 3.4, "longest_run": "Our DFT code, PBE+D3 single point with band energies (14 atoms, 108 k-points, bands at 148 k-points, spin-polarised): 1.8 min on 16 vCPUs (Intel Xeon)"}, {"method": "rev-vdW-DF2", "program": "VASP 6.6.1", "values": {"volume": 26.85, "a": 10.661, "b": 10.506, "c": 6.713}, "magnetic_order": "antiferromagnetic"}, {"method": "revPBE+D3", "program": "our DFT code", "values": {"volume": 25.85, "a": 10.513, "b": 10.311, "c": 6.676}, "magnetic_order": "antiferromagnetic", "vCPU_hours": 1.9, "longest_run": "Our DFT code, revPBE+D3 single point (28 atoms, 72 k-points, spin-polarised, light settings): 76 s on 16 vCPUs (Intel Xeon)"}, {"method": "rVV10", "program": "VASP 6.6.1", "values": {"volume": 27.85, "a": 10.761, "b": 10.641, "c": 6.81}, "magnetic_order": "antiferromagnetic"}, {"method": "vdW-DF-cx", "program": "VASP 6.6.1", "values": {"volume": 26.18, "a": 10.576, "b": 10.381, "c": 6.676}, "magnetic_order": "antiferromagnetic"}, {"method": "vdW-DF2", "program": "VASP 6.6.1", "values": {"volume": 30.36, "a": 11.072, "b": 11.018, "c": 6.968}, "magnetic_order": "antiferromagnetic"}, {"method": "vdW-DF3-opt2", "program": "VASP 6.6.1", "values": {"volume": 26.59, "a": 10.624, "b": 10.458, "c": 6.702}, "magnetic_order": "antiferromagnetic"}], "meta-GGAs": [{"method": "LAK", "program": "VASP 6.6.1", "values": {"volume": 28.99, "a": 10.922, "b": 10.872, "c": 6.836}, "magnetic_order": "antiferromagnetic, undecided"}, {"method": "r²SCAN", "program": "our DFT code", "values": {"volume": 27.53, "a": 10.77, "b": 10.653, "c": 6.719}, "magnetic_order": "antiferromagnetic", "vCPU_hours": 2.5, "longest_run": "Our DFT code, r²SCAN single point with band energies (28 atoms, 48 k-points, bands at 71 k-points, spin-polarised): 1.9 min on 16 vCPUs (AMD EPYC)", "notes_on_the_results": {"notes": ["Band gap (r²SCAN): 0.20 eV, direct. That is in the zone of the magnetic cell, which is twice as large as the crystal's primitive cell and folds its bands. But r²SCAN puts europium's filled 4f states too high, so the real gap may be much wider."]}}, {"method": "r²SCAN", "program": "VASP 6.6.1", "values": {"volume": 27.43, "a": 10.746, "b": 10.637, "c": 6.718}, "magnetic_order": "antiferromagnetic"}, {"method": "r²SCAN+D3", "program": "our DFT code", "values": {"volume": 26.79, "a": 10.653, "b": 10.522, "c": 6.691}, "magnetic_order": "antiferromagnetic", "vCPU_hours": 4.6, "longest_run": "Our DFT code, r²SCAN+D3 single point with band energies (28 atoms, 128 k-points, bands at 71 k-points, spin-polarised): 5.6 min on 16 vCPUs (Intel Xeon)", "notes_on_the_results": {"notes": ["Band gap (r²SCAN+D3): 0.17 eV, direct. That is in the zone of the magnetic cell, which is twice as large as the crystal's primitive cell and folds its bands. But r²SCAN puts europium's filled 4f states too high, so the real gap may be much wider."]}}, {"method": "r²SCAN+D4", "program": "our DFT code", "values": {"volume": 27.02, "a": 10.684, "b": 10.567, "c": 6.701}, "magnetic_order": "antiferromagnetic", "vCPU_hours": 4.3, "longest_run": "Our DFT code, r²SCAN+D4 single point with band energies (28 atoms, 128 k-points, bands at 71 k-points, spin-polarised): 4.1 min on 16 vCPUs (AMD EPYC)", "notes_on_the_results": {"notes": ["Band gap (r²SCAN+D4): 0.18 eV, direct. That is in the zone of the magnetic cell, which is twice as large as the crystal's primitive cell and folds its bands. But r²SCAN puts europium's filled 4f states too high, so the real gap may be much wider."]}}, {"method": "r²SCAN+rVV10", "program": "our DFT code", "values": {"volume": 26.77, "a": 10.652, "b": 10.514, "c": 6.694}, "magnetic_order": "antiferromagnetic", "vCPU_hours": 4.2, "longest_run": "Our DFT code, r²SCAN+rVV10 single point with band energies (28 atoms, 128 k-points, bands at 71 k-points, spin-polarised): 3.6 min on 16 vCPUs (Intel Xeon)", "notes_on_the_results": {"notes": ["Band gap (r²SCAN+rVV10): 0.16 eV, direct. That is in the zone of the magnetic cell, which is twice as large as the crystal's primitive cell and folds its bands. But r²SCAN puts europium's filled 4f states too high, so the real gap may be much wider."]}}], "hybrid functionals": [{"method": "B3LYP", "program": "our DFT code", "values": {"volume": 29.98, "a": 11.137, "b": 11.029, "c": 6.834}, "magnetic_order": "antiferromagnetic, undecided", "vCPU_hours": 19, "longest_run": "Our DFT code, B3LYP single point (28 atoms, 2×2×2 k-mesh, spin-polarised): 9.4 min on 32 vCPUs (AMD EPYC)"}, {"method": "HSE06", "program": "our DFT code", "values": {"volume": 28.13, "a": 10.904, "b": 10.768, "c": 6.709}, "magnetic_order": "antiferromagnetic, undecided", "vCPU_hours": 19, "longest_run": "Our DFT code, HSE06 single point (28 atoms, 2×2×2 k-mesh, spin-polarised): 17 min on 32 vCPUs (Intel Xeon)"}, {"method": "HSE06+D3", "program": "our DFT code", "values": {"volume": 26.09, "a": 10.566, "b": 10.441, "c": 6.621}, "magnetic_order": "antiferromagnetic, undecided", "vCPU_hours": 15, "longest_run": "Our DFT code, HSE06+D3 single point (28 atoms, 2×2×2 k-mesh, spin-polarised): 9.5 min on 32 vCPUs (AMD EPYC)"}, {"method": "HSEsol", "program": "our DFT code", "values": {"volume": 26.8, "a": 10.709, "b": 10.58, "c": 6.622}, "magnetic_order": "antiferromagnetic, undecided", "vCPU_hours": 45, "longest_run": "Our DFT code, HSEsol relaxation (28 atoms, 2×2×2 k-mesh, spin-polarised, 5 steps): 24 min on 32 vCPUs (AMD EPYC)"}, {"method": "PBE0", "program": "our DFT code", "values": {"volume": 28.08, "a": 10.886, "b": 10.771, "c": 6.705}, "magnetic_order": "antiferromagnetic, undecided", "vCPU_hours": 15, "longest_run": "Our DFT code, PBE0 single point (28 atoms, 2×2×2 k-mesh, spin-polarised): 8.3 min on 32 vCPUs (AMD EPYC)"}, {"method": "r²SCAN0", "program": "our DFT code", "values": {"volume": 27.77, "a": 10.838, "b": 10.713, "c": 6.697}, "magnetic_order": "antiferromagnetic, undecided", "vCPU_hours": 16, "longest_run": "Our DFT code, r²SCAN0 single point (28 atoms, 2×2×2 k-mesh, spin-polarised): 9.7 min on 32 vCPUs (Intel Xeon)"}, {"method": "r²SCANh", "program": "our DFT code", "values": {"volume": 27.69, "a": 10.805, "b": 10.701, "c": 6.707}, "magnetic_order": "antiferromagnetic, undecided", "vCPU_hours": 12, "longest_run": "Our DFT code, r²SCANh single point (28 atoms, 2×2×2 k-mesh, spin-polarised): 6.5 min on 32 vCPUs (AMD EPYC)"}]}, "without_a_value": [{"methods": ["r²SCAN in ABINIT"], "why": "It gave no result. The electrons did not reach self-consistency."}, {"methods": ["SCAN in VASP"], "why": "Our set-up doesn't run it."}, {"methods": ["revTPSS in VASP"], "why": "Our set-up doesn't run it."}, {"methods": ["MS2 in VASP"], "why": "Our set-up doesn't run it."}, {"methods": ["r²SCAN-L in VASP"], "why": "Our set-up doesn't run it."}, {"methods": ["OFR2 in VASP"], "why": "Our set-up doesn't run it."}]}